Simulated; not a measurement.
{"formula": "CuBr", "space_group": "F-43m", "property": "the optical frequencies, with the atoms that move in each", "method": {"name": "lattice dynamics at Γ, starting from the crystal as relaxed in r²SCAN0", "program": "our DFT code", "run_in": "r²SCAN0", "as_run": ["Our DFT code calculated the vibrations at Γ by perturbation theory in r²SCAN0, for the relaxed crystal."], "in_general": "The harmonic frequencies at the zone centre of the primitive cell are calculated in the ground state's own method and magnetic order, for a metal or an insulator. They leave out the longitudinal shift, anharmonicity and the rest of the zone, so they can't show that a crystal is stable. Against 15 or more crystals' measurements, r²SCAN's and HSE06's highest frequency was typically 2 or 3% off, more if soft. Our DFT code gives the force constants, or VASP the forces on displaced atoms, from which our own scripts take them. The scripts impose the crystal's symmetry and the acoustic sum rule, and find the modes."}, "notes": ["Our DFT code calculated the vibrations at Γ by perturbation theory in r²SCAN0, for the relaxed crystal."], "structure": {"cell": {"a": 5.692}, "sites": [["Cu", "4a", 0, 0, 0], ["Br", "4c", 0.25, 0.25, 0.25]], "relaxed_in": "r²SCAN0", "starting_structure": "a measured one from the Crystallography Open Database"}, "values": {"lowest_optical_vibration_at_Γ_in_cm⁻¹": 133, "highest_vibration_at_Γ_without_the_longitudinal_shift_in_cm⁻¹": 133}, "notes_on_the_results": {"notes": ["Optical vibrations at Γ in cm⁻¹: 133 (×3). Its kinetic energy is 56% Cu and 44% Br. In a polar crystal these are the transverse frequencies.", "Each element's frequency in cm⁻¹, if one of its atoms moved in every primitive cell, all in step, with the other atoms held, as a root mean square over sites and directions: Cu 99 and Br 88. The root mean square of all the frequencies at Γ, with the three acoustic ones as zero, is 94 cm⁻¹."]}, "run_times": {"this_calculation": ["Our DFT code, r²SCAN0 DFPT Γ-point phonons with their ground state (2 atoms, 8×8×8 k-mesh): 70 s on 16 vCPUs (Intel Xeon)."]}}